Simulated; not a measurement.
{"formula": "HfGeO4", "space_group": "I4_1/a", "property": "a first look at the mean thermal expansion and, from orthorhombic up, each axis's", "method": {"name": "quasi-harmonic phonons in a learned potential, starting from the crystal as relaxed in r²SCAN", "program": "the learned potential PET-OMAD", "settings": {"potential": "PET-OMAD"}, "run_in": "PET-OMAD", "by_quantity": ["bulk modulus: PET-OMAD, Reuss's bound at 300 K, on a structure that the potential relaxed and DFT didn't", "Grüneisen parameter: PET-OMAD, quasi-harmonic to first order, on a structure that the potential relaxed and DFT didn't, at 300 K", "heat capacity: PET-OMAD, quasi-harmonic to first order, at constant pressure, on a structure that the potential relaxed and DFT didn't, at 300 K", "linear thermal expansion: PET-OMAD, quasi-harmonic to first order, on a structure that the potential relaxed and DFT didn't, at 300 K; a mean over directions", "mean linear thermal expansion: PET-OMAD, quasi-harmonic to first order, on a structure that the potential relaxed and DFT didn't; a mean over directions"], "in_general": "The potential, not DFT, relaxes the crystal, whose phonons are calculated with it pulled and pushed. Grüneisen's relation gives the expansion, at the volume of 0 K. A potential's phonons can change erratically with strain. Which axis expands most is often wrong. The potential gives the forces and stresses. Our own scripts relax the crystal and take its compliance and force constants by finite differences, phonopy interpolates those, and the scripts sum over the modes.", "caveats": ["In our test PET-OMAD ranked the axes rightly for only 11 of 22 crystals. It leaves out electrons, spins, defects, melting and other changes of phase, and any anharmonicity beyond the modes' shift with strain.", "This first-order formula was chosen here over the full quasi-harmonic one because it matched measured expansions better, and this crystal may have been among those compared."]}, "caution": "Some of these results are doubtful; see the notes after them.", "values": {"mean_linear_thermal_expansion_at_300_K_by_a_learned_potential_in_10⁻⁶/K": 5.3, "mean_linear_thermal_expansion_from_300_to_1000_K_by_a_learned_potential_in_10⁻⁶/K": 6.7, "mean_Grüneisen_parameter_at_300_K_by_a_learned_potential": 1.18, "thermal_pressure_coefficient_at_300_K_by_a_learned_potential_in_MPa/K": 3.49, "Reuss_bulk_modulus_at_300_K_by_a_learned_potential_in_GPa": "218.2 (and 226.9 at 0 K without vibrations)", "heat_capacity_at_constant_pressure_at_300_K_by_a_learned_potential_in_J/(K·mol_of_atoms)": 18.4, "thermal_expansion_along_a_at_300_K_by_a_learned_potential_in_10⁻⁶/K": 4.0, "thermal_expansion_along_b_at_300_K_by_a_learned_potential_in_10⁻⁶/K": 4.0, "thermal_expansion_along_c_at_300_K_by_a_learned_potential_in_10⁻⁶/K": 7.9}, "structure": {"origin_choice": 2, "cell": {"a": 4.854, "c": 10.52}, "sites": [["Hf", "4a", 0, 0.25, 0.125], ["Ge", "4b", 0, 0.25, 0.625], ["O", "16f", 0.1725, 0.0183, 0.2933]], "relaxed_in": "r²SCAN", "starting_structure": "a measured one from the Crystallography Open Database"}, "notes_on_the_results": {"notes": ["Thermal expansion, quasi-harmonic to first order, in the learned potential PET-OMAD, which learned PBEsol. The potential itself relaxed the crystal, to 10.22 Å³ per atom, and every value here is for that structure, which DFT didn't relax. The phonons are on a dense mesh, with the crystal pulled and pushed a little. The axes are those of its cell in I4_1/a, with a = 4.84 and c = 10.46 Å. The values along them are very unsure: the length of our pulls alone can part two equivalent directions by 10 × 10⁻⁶/K, as it did when hcp Zr was treated as orthorhombic. In our test PET-OMAD ranked the axes rightly for only 11 of 22 crystals. It leaves out electrons, spins, defects, melting and other changes of phase, and any anharmonicity beyond the modes' shift with strain.", "At 300 K the mean linear coefficient is 5.3 × 10⁻⁶/K: 4.0 across c and 7.9 along c. The mean coefficient is 1.9 at 100 K, 3.9 at 200 K, 6.0 at 400 K, 6.5 at 500 K, 6.9 at 700 K, 7.2 at 1000 K and 7.3 at 1300 K, and averages 6.7 from 300 to 1000 K. The modes and the stiffness are kept as at 0 K, so a real crystal's coefficient usually rises further when hot.", "At 300 K the coefficient is the mean Grüneisen parameter, 1.18, times the heat capacity, 2.95 J/(K cm³), over three times the bulk modulus, 220.7 GPa by Reuss's bound, all at the volume that zero-point motion gives at 0 K. The first two multiply to the thermal pressure coefficient, by which the pressure rises at fixed volume: 3.49 MPa/K.", "The lowest third of the modes, at 165 cm⁻¹ on average and with 44% of their kinetic energy on Hf, have a Grüneisen parameter of 1.09, and add 2.1 × 10⁻⁶/K to the mean coefficient. For the middle third (357 cm⁻¹, 80% on O) those are 1.13 and 1.8, and for the highest (655 cm⁻¹, 93% on O) 1.46 and 1.4.", "If the cell were held, the thermal pressure would grow by 3.38 across c and 3.62 along c, in MPa/K. The compliances that turn that into strain, at the volume of 0 K, are S₁₁ + S₁₂ = 2.11, S₁₃ = −0.88 and S₃₃ = 3.83 per TPa.", "Zero-point motion changes the static crystal's volume by +0.67%, and warming to 300 K by a further +0.25%. That takes the bulk modulus from the static crystal's 226.9 GPa to 218.2. The heat capacity at 300 K is 18.3 J/(K·mol of atoms) at constant volume, and 18.4 at constant pressure."], "on_the_method": {"caveats": ["The phonons are on a dense mesh, with the crystal pulled and pushed a little. The axes are those of its cell in I4_1/a, with a = 4.84 and c = 10.46 Å. The values along them are very unsure: the length of our pulls alone can part two equivalent directions by 10 × 10⁻⁶/K, as it did when hcp Zr was treated as orthorhombic."]}}, "run_times": {"this_calculation": ["The learned potential PET-OMAD, relaxation (12 atoms): 10 s on 4 vCPUs (AMD EPYC).", "The learned potential PET-OMAD, relaxation, and quasi-harmonic phonons in supercells (12-atom unit cell): 79 s on 4 vCPUs (AMD EPYC).", "Together these used 5.9 vCPU-minutes."]}}